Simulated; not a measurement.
{"formula": "Mg3Ag2Au2", "space_group": "C2/m", "property": "optical response and colour of a metal", "method": {"name": "r²SCAN", "program": "dft", "known_error": "In our tests on 21 metals, its reflectance near 633 nm missed the measured one by 4 percentage points in the median, but by 19 to 28 in copper, TiN and AuAl₂, and in an earlier test by 38 in VN."}, "notes": ["The spectrum is that of independent particles, without local fields or spin–orbit coupling. The free electrons' damping isn't calculated, but taken as 0.1 eV. The transitions between bands are smeared by 0.1 eV, and their lifetimes, which would smooth peaks and dips, are left out.", "A reflectance is a flat surface's at normal incidence, and the colour is that of its mirror reflection in daylight. They and ε are means over polarisations. The film is free-standing and has that mean ε, and the sunlight is AM1.5G. The sphere is far smaller than the wavelength, and a value for a range is a mean over photon energy. The dip is the lowest clear local minimum from 390 to 750 nm, and its place is only rough.", "r²SCAN puts the filled d bands of Ag and Au too high, so any transitions from them begin too low, in a true metal by some tenths of an eV.", "The lowest plasmon is taken as the first energy at which ε₁ rises through zero with an ε₂ under 2, or under 5 if that zero is sharp. The strongest peak of energy loss can lie far higher."], "structure": {"cell": {"a": 8.018, "b": 4.579, "c": 7.228, "beta": 110.82}, "sites": [["Mg", "2a", 0, 0, 0], ["Mg", "4i", 0.4211, 0, 0.2676], ["Ag", "4i", 0.1422, 0, 0.4281], ["Au", "4i", 0.2852, 0, 0.8511]], "relaxed_in": "r²SCAN", "starting_structure": "a calculated one from the Alexandria database"}, "values": {"unscreened_plasma_energy_of_free_electrons_eV": 7.92, "least_unscreened_plasma_energy_over_polarisations_eV": 7.63, "polarisation_of_plasmon_and_onset": "none, as they are those of the mean ε", "lowest_plasmon_eV": 7.84, "interband_onset_eV": null, "reflectance_percent": {"450 nm": 76, "550 nm": 73, "633 nm": 74, "650 nm": 76}, "permittivity_at_633_nm": {"ε1": -14, "ε2": 12}, "dip_in_reflectance": {"wavelength_nm": 600, "reflectance_percent": 72}, "interband_ε2": {"0.5 eV": 52, "0.75 eV": 44, "1 eV": 30, "1.25 eV": 14, "1.5 eV": 9.9, "2 eV": 11, "3 eV": 4.3, "5 eV": 3.2}, "plasmonic_quality_−ε1/ε2_at_633_nm": 1.2, "colour_CIELAB": {"L*": 89, "a*": 1, "b*": -2, "C*": 3}, "sunlight_absorbed_by_an_opaque_piece_percent": 17, "daylight_through_a_10_nm_film_percent": 28, "width_of_hyperbolic_range_eV": 0.0, "absorption_of_a_small_sphere_in_water_um2_per_um3": {"400 to 700 nm": 15, "700 to 1350 nm": 1.8}, "mean_interband_ε2_from_800_to_2500_nm": 29}, "ground_state": {"method": "r²SCAN", "program": "dft", "energy_above_hull_meV_per_atom": 40, "magnetic_order": "none"}, "notes_on_the_results": {"notes": ["The free electrons' plasma energy is 7.92 eV (8.1 along a, 8.0 along b and 7.6 perpendicular to the ab plane). With the transitions between bands, the lowest plasmon lies at 7.84 eV, where the mean ε₁ rises through zero and ε₂, with the free electrons' part, is 1.7.", "Up to 8 eV, the mean ε₂ of the transitions between bands has local peaks of 12 at 2.1 eV and 3.4 at 5.3 eV. It is already over 1 at 0.3 eV, the lowest energy that is looked at, so no onset is given. A clear window, in which it stays under 1 just above the plasmon, is looked for only where the plasmon lies under 5 eV.", "At 633 nm, depending on the polarisation, the reflectance runs from 69 to 77%, a contrast of 8 points.", "Between 0.5 and 5 eV, a small sphere of it in water absorbs with its most prominent peak at 3.84 eV, where its cross-section for each volume is 155 μm² per μm³ and ε is −4.0 + 2.5i for the polarisation that absorbs most. The sphere's plasmon needs ε₁ near −3.5 and a small ε₂."]}, "run_times": {"this_property": ["r²SCAN single point with independent-particle optics (7 atoms, 500 k-points, 92 bands, k·p interpolation between the k-points): 2.1 min on 4 vCPUs (AMD EPYC)."]}}